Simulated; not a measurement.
{"formula": "K2AuCl4", "space_group": "P4/mmm", "property": "band gap", "method": {"name": "HSE06, without phonons or spin–orbit coupling, but for the values that name the coupling", "program": "dft", "known_error": "We have no test on such magnets, and in our tests on 44 magnetic insulators of 3d metals HSE06 missed the measured gap by 0.7 eV on average."}, "notes": ["Whether the gap is direct is judged in the zone of the magnetic cell, which is twice as large as the crystal's primitive cell and folds its bands.", "That is with the moments along c, and is only an estimate, since a magnet's band edges may be other states in the two methods.", "The remaining notes are on the crystal's structure and ground state.", "r²SCAN+rVV10 can choose the wrong magnetic order, or give one to a crystal that really has none."], "values": {"band_gap_eV": 1.74, "gap_type": "indirect", "least_direct_gap_eV": 1.79, "band_gap_with_spin_orbit_eV": 1.72, "sizes_of_the_largest_moments_within_atomic_spheres_μB": {"Au": 0.44, "Cl": 0.11}}, "structure": {"cell": {"a": 7.154, "c": 3.945}, "sites": [["K", "2e", 0, 0.5, 0.5], ["Au", "1a", 0, 0, 0], ["Cl", "4j", 0.2405, 0.2405, 0]], "relaxed_in": "r²SCAN+rVV10", "starting_structure": "a calculated one from the Alexandria database"}, "ground_state": {"method": "r²SCAN+rVV10", "program": "dft", "energy_above_hull_meV_per_atom": 29, "band_gap_eV": 0.78, "band_gap_with_spin_orbit_eV": 0.76, "magnetic_order": "antiferromagnetic"}, "notes_on_the_results": {"notes": ["The gap with spin–orbit coupling is HSE06's, less the 0.02 eV that the coupling takes from the gap in r²SCAN+rVV10 on this structure."]}, "run_times": {"this_property": ["HSE06 single point with band energies (14 atoms, 3×3×3 k-mesh, bands at 7 k-points, spin-polarised): 29 s on 16 vCPUs (AMD EPYC)."]}}